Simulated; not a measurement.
{"formula": "K2ReBr6", "space_group": "Fm-3m", "property": "Bader charges", "method": {"name": "r²SCAN+rVV10, with Bader's analysis of the density", "program": "our DFT code", "known_error": "In our tests on over 100 crystals, our DFT code's and VASP's mean charges of an element differed by 0.01 e in the median, and by about 0.3 e at most, in perchlorates, where our DFT code's match a calculation with all the electrons."}, "notes": ["A Bader charge is not an oxidation state: in a salt it's usually smaller, and in an alloy it also counts how the atoms share the space.", "Our own script averages the atoms' charges, and gives any maximum of the density on a bond between two like atoms of a non-metal or metalloid to those atoms.", "The values leave out spin–orbit coupling.", "The remaining notes are on the crystal's structure and ground state.", "Without a U, the gap in r²SCAN+rVV10 of a compound with moments on an open d shell can be several times too narrow.", "The magnetic orders were compared without spin–orbit coupling, which is strong on Re, and can change which is lowest.", "r²SCAN+rVV10 can choose the wrong magnetic order, or give one to a crystal that really has none."], "structure": {"cell": {"a": 10.303}, "sites": [["K", "8c", 0.25, 0.25, 0.25], ["Re", "4a", 0, 0, 0], ["Br", "24e", 0.2439, 0, 0]], "relaxed_in": "r²SCAN+rVV10", "starting_structure": "a measured one from the Crystallography Open Database"}, "values": {"mean_charges_e": {"K": 0.88, "Re": 1.48, "Br": -0.54}, "mean_basin_volumes_Å3": {"K": 22.8, "Re": 14.8, "Br": 35.5}}, "ground_state": {"method": "r²SCAN+rVV10", "program": "our DFT code", "energy_above_hull_meV_per_atom": 0, "magnetic_order": "antiferromagnetic"}, "run_times": {"this_property": ["Our DFT code, r²SCAN+rVV10 single point with Bader charges (18 atoms, 108 k-points, spin-polarised): 23 s on 16 vCPUs (AMD EPYC)."]}}